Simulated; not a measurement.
{"formula": "Ag2SnSe3", "space_group": "Cmc2_1", "property": "effective masses", "method": {"name": "r²SCAN+rVV10 without spin–orbit coupling or phonons, as the bare bands' conductivity masses, averaged over each edge's carriers at 300 K", "program": "The DFT code and BoltzTraP2 26.3.1"}, "notes": ["A carrier's mass is the harmonic mean over directions.", "The distance to the next band is the least at one k-point, among the states within 0.1 eV of the edge.", "A density-of-states mass gives the effective density of states at 300 K, and can lie under the conductivity mass where a band isn't parabolic.", "Spin–orbit coupling on its heavy atoms can change the masses markedly.", "The remaining notes are on the crystal's structure and ground state.", "The ground state's two gaps alone don't show whether spin–orbit coupling has inverted the bands.", "r²SCAN+rVV10 puts Cu's and Ag's filled d levels too high, so such a compound's gap is typically 0.6 to 1.1 eV too narrow, and can close."], "caution": "Some of these results are doubtful; see the notes after them.", "values": {"electron_mass_mₑ": 0.058, "electron_masses_by_direction_mₑ": {"along c": 0.043, "along b": 0.06, "along a": 0.084}, "electron_density_of_states_mass_mₑ": 0.05, "effective_density_of_conduction_states_at_300_K_per_cm3": 2.8e+17, "conduction_bottom_at": "Γ", "distance_to_the_next_conduction_band_eV": 1.05, "hole_mass_mₑ": 1.2, "hole_masses_by_direction_mₑ": {"along c": 0.82, "along b": 1.2, "along a": 2.6}, "hole_density_of_states_mass_mₑ": 2.8, "effective_density_of_valence_states_at_300_K_per_cm3": 1.2e+20, "valence_top_at": "Γ", "distance_to_the_next_valence_band_eV": 0.01}, "structure": {"cell": {"a": 12.679, "b": 7.399, "c": 6.999}, "sites": [["Ag", "8b", 0.1616, 0.1541, 0], ["Sn", "4a", 0, 0.3306, 0.4714], ["Se", "4a", 0, 0.3363, 0.8489], ["Se", "8b", 0.1675, 0.1778, 0.3722]], "relaxed_in": "r²SCAN+rVV10", "starting_structure": "a calculated one from the Open Quantum Materials Database"}, "ground_state": {"method": "r²SCAN+rVV10", "program": "dft", "energy_above_hull_meV_per_atom": 33, "magnetic_order": "none"}, "notes_on_the_results": {"notes": ["The gap of these bands, 0.17 eV, is well under HSE06's with spin–orbit coupling, 0.61, so a light band's mass is probably too light.", "The remaining notes are on the crystal's structure and ground state.", "Another structure of this formula, one built by analogy in space group Cc, lies 14 meV per atom below the crystal."], "on_the_method": {"known_error": "These bands' gap is far from HSE06's, which our tests don't cover, and a light band's mass can then be off by a factor of two or more."}}, "run_times": {"this_property": ["r²SCAN+rVV10 single point with band energies, 6 runs (12 atoms, 72 k-points): from 36 s (bands at 39 k-points) to 2.1 min (bands at 320 k-points) on 16 vCPUs, summing to 8.3 min.", "r²SCAN+rVV10 single point with band energies (12 atoms, 72 k-points, bands at 1 k-point): 48 s on 4 vCPUs (AMD EPYC).", "BoltzTraP2, band interpolation and Boltzmann transport (12 atoms, 5 bands, 582 irreducible k-points): 14 s on 4 vCPUs (AMD EPYC).", "Together these used 2.3 vCPU-hours."]}}